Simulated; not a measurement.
{"formula": "BaBiO3", "space_group": "C2/m", "property": "orbital make-up of the electronic states", "method": {"name": "r²SCAN, with Löwdin's projections of the states", "program": "our DFT code", "known_error": "In our tests on 61 crystals, our DFT code and VASP agreed within 0.05 eV on a centre and 1 point on a share nine times in ten, but another choice of orbitals often changes a share by 10 to 60% of itself, and typically moves a centre by 0.1 eV, or by 0.3 for an early metal's d and 0.7 for a metal's p."}, "notes": ["Our DFT code projects the states on free atoms' orbitals, made orthogonal by Löwdin's method, and our own script averages over energy, so counts and shares are approximate.", "A shell's centre is the mean energy of the middle 80% of its filled states, over all its element's atoms, and its marks are the means around their 10% and 90% points. Its count includes its share of the bonds, so a formally empty shell has one too.", "What a shell has below the lowest energy that is counted, as in the 2s bands of N, O and F, is left out, so its count can be short.", "Energies are from the valence-band top, and states are counted down to −12 eV, or −17 for Ba 5p and Bi 6s. A shell may have gaps between its marks, so its centre is a mean and needn't be a level. Weight in a distant band can pull a mark far out, and the centre too.", "The shares of the highest filled and the lowest empty state are means over any states that are degenerate with them. Those within 0.3 eV can differ, since a flatter band nearby can outweigh that state.", "The rest of the states lies in shells that aren't named, such as most elements' outer s, or in no orbital, as between the atoms. Most metals' empty p shells aren't projected on, so their neighbours' counts and shares take in part of that weight.", "The empty d shell of Ba is projected on for the shares, and not for the counts.", "The d shell of Ba is wide enough to take in part of the neighbours' states, so its weight in the filled states can be too high.", "These states are calculated without spin–orbit coupling, which would split Ba 5p and Bi 6p."], "caution": "The crystal's structure or ground state is in some doubt; see the notes after the results.", "structure": {"cell": {"a": 10.641, "b": 6.15, "c": 6.207, "beta": 125.33}, "sites": [["Ba", "4i", 0.2489, 0, 0.7425], ["Bi", "2a", 0, 0, 0], ["Bi", "2d", 0, 0.5, 0.5], ["O", "4i", 0.2606, 0, 0.1886], ["O", "8j", 0.0396, 0.2577, 0.3011]], "relaxed_in": "r²SCAN", "starting_structure": "a calculated one from the Open Quantum Materials Database"}, "values": {"filled_shells": {"Ba 5p": {"electrons_per_atom": 5.9, "centre_eV": -11.96, "lower_mark_eV": -12.1, "upper_mark_eV": -11.5}, "Bi 6s": {"electrons_per_atom": 1.4, "centre_eV": -8.97, "lower_mark_eV": -11.2, "upper_mark_eV": -1.5}, "Bi 6p": {"electrons_per_atom": 1.2, "centre_eV": -4.74, "lower_mark_eV": -6.7, "upper_mark_eV": -2.9}, "O 2p": {"electrons_per_atom": 5.1, "centre_eV": -2.84, "lower_mark_eV": -5.7, "upper_mark_eV": -1.7}}, "shares_within_0.3_eV_of_the_valence_band_top_percent": {"O 2p": 71, "Bi 6s": 22, "Bi 6p": 2, "Ba 5d": 1, "the rest": 4}, "shares_within_0.3_eV_of_the_conduction_band_bottom_percent": {"O 2p": 44, "Bi 6s": 26, "Bi 6p": 19, "Ba 5d": 1, "the rest": 9}, "shares_of_the_highest_filled_state_percent": {"O 2p": 72, "Bi 6s": 22, "Bi 6p": 2, "Ba 5d": 1, "the rest": 4}, "shares_of_the_lowest_empty_state_percent": {"O 2p": 43, "Bi 6s": 26, "Bi 6p": 20, "Ba 5d": 2, "the rest": 9}}, "ground_state": {"method": "r²SCAN", "program": "our DFT code", "energy_above_hull_meV_per_atom": 0, "magnetic_order": "none"}, "notes_on_the_results": {"notes": ["The highest energy at which Ba 5p holds most of the states is −11.77 eV, with no empty range between that and the next filled states.", "The remaining notes are on the crystal's structure and ground state.", "The crystal's relaxation began in space group P-1 with 10 atoms in the primitive cell, and ended within 0.03 Å of the higher symmetry of space group C2/m.", "In r²SCAN, a gap as narrow as this crystal's is often half the real one, or less."]}, "run_times": {"this_property": ["Our DFT code, r²SCAN single point with density of states, 2 runs (10 atoms, 252 k-points, 1,573-point k-mesh for the density of states): 43 s each on 16 vCPUs (AMD EPYC).", "Of these, the runs added for the analysis of the shells (methods run: r²SCAN) used 11 vCPU-minutes.", "Of these, the runs added for the analysis of the band edges (methods run: r²SCAN) used 11 vCPU-minutes.", "A calculation may also rest on runs that weren't added for it."]}}